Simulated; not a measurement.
{"formula": "Pd8AuAl2", "space_group": "C2/m", "property": "orbital make-up of the electronic states", "method": {"name": "r²SCAN, with Löwdin's projections of the states", "program": "our DFT code", "known_error": "In our tests on 61 crystals, our DFT code and VASP agreed within 0.05 eV on a centre and 1 point on a share nine times in ten, but another choice of orbitals often changes a share by 10 to 60% of itself, and typically moves a centre by 0.1 eV, or by 0.3 for an early metal's d and 0.7 for a metal's p."}, "notes": ["Our DFT code projects the states on free atoms' orbitals, made orthogonal by Löwdin's method, and our own script averages over energy, so counts and shares are approximate.", "A shell's centre is the mean energy of the middle 80% of its filled states, over all its element's atoms, and its marks are the means around their 10% and 90% points. Its count includes its share of the bonds, so a formally empty shell has one too.", "Energies are from the Fermi level, and states are counted down to −12 eV, or −17 for Al 3p. A shell may have gaps between its marks, so its centre is a mean and needn't be a level. Weight in a distant band can pull a mark far out, and the centre too.", "Densities of states are of both spins, and are converged to about 5%, except beside narrow peaks and in dips. Those at the Fermi level are averaged over about 0.1 eV, so beside a steep edge they take in its tail.", "The rest of the states lies in shells that aren't named, such as most elements' outer s, or in no orbital, as between the atoms. Most metals' empty p shells aren't projected on, so their neighbours' counts and shares take in part of that weight.", "These states are calculated without spin–orbit coupling, which would split Au 5d."], "structure": {"cell": {"a": 13.714, "b": 4.018, "c": 6.298, "beta": 109.33}, "sites": [["Pd", "4i", 0.1061, 0, 0.4702], ["Pd", "4i", 0.1802, 0, 0.9256], ["Pd", "4i", 0.3459, 0, 0.7799], ["Pd", "4i", 0.4556, 0, 0.2739], ["Au", "2a", 0, 0, 0], ["Al", "4i", 0.2805, 0, 0.3422]], "relaxed_in": "r²SCAN", "starting_structure": "a calculated one from the Alexandria database"}, "values": {"filled_shells": {"Pd 4d": {"electrons_per_atom": 9.4, "centre_eV": -2.72, "lower_mark_eV": -4.9, "upper_mark_eV": -0.8}, "Au 5d": {"electrons_per_atom": 9.7, "centre_eV": -4.16, "lower_mark_eV": -5.4, "upper_mark_eV": -1.6}, "Al 3p": {"electrons_per_atom": 1.9, "centre_eV": -4.06, "lower_mark_eV": -6.4, "upper_mark_eV": -1.2}}, "states_at_the_fermi_level_per_eV_per_atom": 0.42, "mean_states_per_eV_per_atom_in_ranges_from_the_fermi_level": {"−1.5 to 0 eV": 1.24, "−0.3 to 0 eV": 0.49, "0 to 0.3 eV": 0.34, "0 to 1.5 eV": 0.31}, "shares_at_the_fermi_level_percent": {"Pd 4d": 65, "Al 3p": 12, "Au 5d": 3, "the rest": 20}, "states_at_the_fermi_level_per_eV_per_atom_of_its_element": {"Pd 4d": 0.38, "Au 5d": 0.14, "Al 3p": 0.27}}, "ground_state": {"method": "r²SCAN", "program": "our DFT code", "energy_above_hull_meV_per_atom": 0, "magnetic_order": "none"}, "notes_on_the_results": {"notes": ["Within 1.5 eV of the Fermi level the density of states, per eV and atom and averaged over about 0.1 eV, is highest (1.92) at the lower end of that range. Within 1.5 eV of the Fermi level it is lowest (0.29) at +0.35 eV."]}, "run_times": {"this_property": ["Our DFT code, r²SCAN single point with density of states (11 atoms, 486 k-points, 3,179-point k-mesh for the density of states): 52 s on 16 vCPUs (AMD EPYC)."]}}